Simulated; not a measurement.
{"formula": "BiTaO4", "space_group": "Pnc2", "property": "infrared spectrum", "method": {"name": "r²SCAN, from the harmonic vibrations at Γ and the Born charges", "program": "dft", "known_error": "In our tests of r²SCAN on 200 measured infrared and Raman lines of 41 crystals, half of the frequencies were within 1.6% and nine in ten within 7%, soft ones worst, but no intensity was compared with a measurement."}, "notes": ["By symmetry, the optical modes are 8A2, seen in Raman spectra alone; and 7A1 + 9B1 + 9B2, seen in both Raman and infrared spectra.", "Only a few kinds of bond are examined in naming a mode's motion, so it may also stretch others.", "The lines are at their harmonic, transverse frequencies. Stability away from Γ wasn't calculated. Intensities are areas, averaged over directions and for a mole of the formula as it's written. A relative one has the largest as 100, and is null where symmetry forbids the line. Brackets give the direction of the field that is absorbed. Only the main shares of the kinetic energy are given.", "r²SCAN can greatly overstate the polar distortion of a salt of Pb or Bi, and the frequencies and the static permittivity may then be well off.", "The values leave out spin–orbit coupling.", "The remaining notes are on the crystal's structure and ground state.", "With spin–orbit coupling a gap in r²SCAN is usually too narrow, so it needn't be nearer the real one than the gap without."], "caution": "Some of these results are doubtful; see the notes after them.", "structure": {"cell": {"a": 5.431, "b": 5.301, "c": 5.718}, "sites": [["Bi", "2a", 0, 0, 0], ["Ta", "2b", 0.5, 0, 0.3983], ["O", "4c", 0.2023, 0.1644, 0.3031], ["O", "4c", 0.3573, 0.742, 0.1037]], "relaxed_in": "r²SCAN", "starting_structure": "a calculated one from the Alexandria database"}, "values": {"infrared_active_lines": 25, "strongest_line_cm-1": 483, "its_intensity_km_per_mol": 1855, "total_intensity_km_per_mol": 8925, "highest_polar_longitudinal_frequency_cm-1": 759, "lines": [{"frequency_cm-1": 61, "symmetry": "B2 (∥ b)", "relative_intensity": 3, "raman_active": true, "kinetic_energy": "Bi 93%"}, {"frequency_cm-1": 63, "symmetry": "B1 (∥ a)", "relative_intensity": 10, "raman_active": true, "kinetic_energy": "Bi 69%, Ta 20%"}, {"frequency_cm-1": 74, "symmetry": "B2 (∥ b)", "relative_intensity": 3, "raman_active": true, "kinetic_energy": "O 42%, Ta 32%, Bi 26%"}, {"frequency_cm-1": 101, "symmetry": "A1 (∥ c)", "relative_intensity": 0, "raman_active": true, "kinetic_energy": "Ta 42%, Bi 42%, O 15%"}, {"frequency_cm-1": 119, "symmetry": "B2 (∥ b)", "relative_intensity": 8, "raman_active": true, "kinetic_energy": "O 60%, Bi 33%"}, {"frequency_cm-1": 123, "symmetry": "B1 (∥ a)", "relative_intensity": 29, "raman_active": true, "kinetic_energy": "O 68%, Bi 22%"}, {"frequency_cm-1": 125, "symmetry": "A2", "relative_intensity": null, "raman_active": true, "kinetic_energy": "Bi 64%, Ta 32%"}, {"frequency_cm-1": 132, "symmetry": "B1 (∥ a)", "relative_intensity": 0, "raman_active": true, "kinetic_energy": "O 53%, Ta 38%"}, {"frequency_cm-1": 159, "symmetry": "B2 (∥ b)", "relative_intensity": 7, "raman_active": true, "kinetic_energy": "Ta 81%, O 18%"}, {"frequency_cm-1": 161, "symmetry": "B1 (∥ a)", "relative_intensity": 12, "raman_active": true, "kinetic_energy": "Bi 41%, O 39%, Ta 20%"}, {"frequency_cm-1": 165, "symmetry": "A2", "relative_intensity": null, "raman_active": true, "kinetic_energy": "Ta 55%, Bi 35%"}, {"frequency_cm-1": 184, "symmetry": "A1 (∥ c)", "relative_intensity": 11, "raman_active": true, "kinetic_energy": "O 89%"}, {"frequency_cm-1": 227, "symmetry": "B1 (∥ a)", "relative_intensity": 4, "raman_active": true, "kinetic_energy": "O 68%, Ta 26%"}, {"frequency_cm-1": 254, "symmetry": "B2 (∥ b)", "relative_intensity": 4, "raman_active": true, "kinetic_energy": "O 85%"}, {"frequency_cm-1": 276, "symmetry": "A1 (∥ c)", "relative_intensity": 20, "raman_active": true, "kinetic_energy": "O 89%"}, {"frequency_cm-1": 290, "symmetry": "A2", "relative_intensity": null, "raman_active": true, "kinetic_energy": "O 100%"}, {"frequency_cm-1": 291, "symmetry": "B2 (∥ b)", "relative_intensity": 85, "raman_active": true, "kinetic_energy": "O 85%"}, {"frequency_cm-1": 318, "symmetry": "B1 (∥ a)", "relative_intensity": 14, "raman_active": true, "kinetic_energy": "O 73%, Ta 23%"}, {"frequency_cm-1": 329, "symmetry": "A2", "relative_intensity": null, "raman_active": true, "kinetic_energy": "O 96%"}, {"frequency_cm-1": 372, "symmetry": "A1 (∥ c)", "relative_intensity": 50, "raman_active": true, "kinetic_energy": "O 96%"}, {"frequency_cm-1": 391, "symmetry": "B2 (∥ b)", "relative_intensity": 2, "raman_active": true, "kinetic_energy": "O 99%"}, {"frequency_cm-1": 404, "symmetry": "A1 (∥ c)", "relative_intensity": 2, "raman_active": true, "kinetic_energy": "O 100%"}, {"frequency_cm-1": 410, "symmetry": "A2", "relative_intensity": null, "raman_active": true, "kinetic_energy": "O 100%"}, {"frequency_cm-1": 424, "symmetry": "B1 (∥ a)", "relative_intensity": 8, "raman_active": true, "kinetic_energy": "O 99%"}, {"frequency_cm-1": 483, "symmetry": "B1 (∥ a)", "relative_intensity": 100, "raman_active": true, "kinetic_energy": "O 84%", "motion": "stretches Ta–O"}, {"frequency_cm-1": 523, "symmetry": "A2", "relative_intensity": null, "raman_active": true, "kinetic_energy": "O 97%"}, {"frequency_cm-1": 545, "symmetry": "B2 (∥ b)", "relative_intensity": 60, "raman_active": true, "kinetic_energy": "O 95%", "motion": "stretches Ta–O"}, {"frequency_cm-1": 581, "symmetry": "A1 (∥ c)", "relative_intensity": 34, "raman_active": true, "kinetic_energy": "O 97%", "motion": "stretches Ta–O"}, {"frequency_cm-1": 591, "symmetry": "B2 (∥ b)", "relative_intensity": 0, "raman_active": true, "kinetic_energy": "O 95%", "motion": "stretches Ta–O"}, {"frequency_cm-1": 614, "symmetry": "A2", "relative_intensity": null, "raman_active": true, "kinetic_energy": "O 94%", "motion": "stretches Ta–O"}, {"frequency_cm-1": 615, "symmetry": "B1 (∥ a)", "relative_intensity": 14, "raman_active": true, "kinetic_energy": "O 91%", "motion": "stretches Ta–O"}, {"frequency_cm-1": 757, "symmetry": "A1 (∥ c)", "relative_intensity": 0, "raman_active": true, "kinetic_energy": "O 100%", "motion": "stretches Ta–O"}, {"frequency_cm-1": 819, "symmetry": "A2", "relative_intensity": null, "raman_active": true, "kinetic_energy": "O 99%", "motion": "stretches Ta–O"}]}, "ground_state": {"method": "r²SCAN", "program": "dft", "energy_above_hull_meV_per_atom": 61, "magnetic_order": "none"}, "notes_on_the_results": {"notes": ["The second strongest line, at 291 cm⁻¹, is 85% as strong as the strongest, so a small error could make them change places.", "The Born charges, as means over directions and each element's atoms, are 5.01 for Bi, 6.57 for Ta and −2.90 for O. A line's dipole needn't follow from the mean Born charges, since their principal values run from −5.11 to −1.06 for O.", "The remaining notes are on the crystal's structure and ground state.", "The crystal lies 61 meV per atom above another structure of this formula, a measured one (COD 1532721) in space group Pnna.", "Without spin–orbit coupling, a wide gap in r²SCAN of an oxide of Bi is typically within about 10% of the measured edge of absorption."]}, "run_times": {"this_property": ["r²SCAN DFPT Γ-point phonons, permittivity and Born charges with their ground state (12 atoms, 54 k-points, further k-points of its own for the field's response): 21 s on 16 vCPUs (AMD EPYC)."]}}